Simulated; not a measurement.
{"formula": "PdS", "space_group": "P4_2/m", "property": "lattice thermal conductivity", "of": {"temperature_K": 600}, "method": {"name": "the phonons' Boltzmann equation with three-phonon, four-phonon and isotope scattering, and wave-like tunnelling between branches, on forces from r²SCAN", "program": "The DFT code, phono3py 4.13 and FourPhonon 1.3, with our own scripts for the force constants", "known_error": "In our test of r²SCAN near 300 K on 44 crystals that are bonded in three dimensions, it lay typically 13% above single crystals' measured values and 50% above polycrystals', and one in ten was off by a factor of 2."}, "notes": ["The conductivity is a mean over directions, for the perfect lattice as it is at 0 K, whether or not that survives to this temperature.", "The force constants were fitted to the forces in 86 randomly displaced supercells, without the long-range forces of Born charges, for which the crystal's gap in r²SCAN is too narrow.", "The strongest bonds set the cubic forces' share, which says little of a loosely held atom.", "The carriers' medians are weighted by the heat that each mode carries, and that of the free path needn't be the product of the other two. These medians follow whichever modes still carry the heat, so more scattering can raise them.", "Branches are counted from the lowest at each wavevector.", "The phonons' mesh has 567 wavevectors, and a listed mode's share of the heat is that of all its equivalent wavevectors together. The modes nearest Γ also stand for the longer waves that the mesh misses, so their shares, and those of the lowest frequencies, depend on the mesh. The four-phonon rates are sampled at random, so the lifetime and share of a mode that is scattered mostly that way can be far off.", "Tunnelling between branches is in the conductivity, and is left out of the shares of the heat and of the medians. Tunnelling isn't calculated again for any figure in grains, with one isotope or without four-phonon scattering.", "The grains' walls are taken to scatter every phonon.", "Wavevectors q are in the reciprocal axes of the conventional cell."], "caution": "The crystal's structure or ground state is in some doubt; see the notes after the results.", "structure": {"cell": {"a": 6.474, "c": 6.636}, "sites": [["Pd", "2c", 0, 0.5, 0], ["Pd", "2e", 0, 0, 0.25], ["Pd", "4j", 0.4681, 0.2573, 0], ["S", "8k", 0.193, 0.3079, 0.2287]], "relaxed_in": "r²SCAN", "starting_structure": "a measured one from the Crystallography Open Database"}, "values": {"conductivity_W_per_m_K": 9.7, "conductivity_by_axis_W_per_m_K": {"a": 10, "b": 10, "c": 8.1}, "isotopically_pure_conductivity_W_per_m_K": 10, "conductivity_in_100_nm_grains_W_per_m_K": 5.6, "lattice_thermal_diffusivity_mm2_per_s": 4.2, "isochoric_heat_capacity_MJ_per_m3_K": 2.31, "heat_carriers": {"median_free_path_nm": 68, "median_speed_km_per_s": 2.5, "median_lifetime_ps": 25, "percent_of_heat_capacity_that_carries_half_the_heat": 1.3}, "frequency_below_which_heat_is_carried_cm-1": {"50%": 55, "90%": 111}, "percent_of_heat_by_frequency_cm-1": {"0 to 20": 8, "20 to 40": 20, "40 to 60": 27, "60 to 80": 21, "80 to 100": 9, "100 to 120": 6, "120 to 140": 4, "over 140": 5}, "percent_of_heat_by_branch": {"1": 29, "2": 26, "3": 22, "4": 3, "5": 2, "6": 2, "7 to 48": 15}, "modes_that_carry_the_most_heat": [{"branch": 3, "at": "q = (1/9, 0, 1/7)", "equivalent_wavevectors": 8, "frequency_cm-1": 46, "speed_km_per_s": 4.9, "lifetime_ps": 38, "percent_of_heat": 3.3}, {"branch": 3, "at": "q = (1/9, 0, 0)", "equivalent_wavevectors": 4, "frequency_cm-1": 30, "speed_km_per_s": 5.2, "lifetime_ps": 56, "percent_of_heat": 2.8}, {"branch": 2, "at": "q = (1/9, 0, 0)", "equivalent_wavevectors": 4, "frequency_cm-1": 15, "speed_km_per_s": 3.1, "lifetime_ps": 150, "percent_of_heat": 2.6}, {"branch": 3, "at": "q = (1/9, 1/9, 1/7)", "equivalent_wavevectors": 8, "frequency_cm-1": 54, "speed_km_per_s": 4.8, "lifetime_ps": 34, "percent_of_heat": 2.5}, {"branch": 1, "at": "q = (1/9, 0, 1/7)", "equivalent_wavevectors": 8, "frequency_cm-1": 21, "speed_km_per_s": 2.6, "lifetime_ps": 98, "percent_of_heat": 2.5}, {"branch": 1, "at": "q = (1/9, 0, 0)", "equivalent_wavevectors": 4, "frequency_cm-1": 12, "speed_km_per_s": 2.2, "lifetime_ps": 280, "percent_of_heat": 2.4}, {"branch": 3, "at": "q = (1/9, 1/9, 0)", "equivalent_wavevectors": 4, "frequency_cm-1": 42, "speed_km_per_s": 5.1, "lifetime_ps": 43, "percent_of_heat": 1.8}, {"branch": 3, "at": "q = (0, 0, 1/7)", "equivalent_wavevectors": 2, "frequency_cm-1": 39, "speed_km_per_s": 5.2, "lifetime_ps": 48, "percent_of_heat": 1.6}], "heat_capacity_weighted_anharmonic_linewidth_percent_of_frequency": 0.86, "cubic_forces_at_classical_thermal_displacements_percent_of_harmonic": 21, "four_phonon_percent_of_heat_carrying_phonons_scattering": 21, "tunnelling_percent_of_conductivity": 2}, "ground_state": {"method": "r²SCAN", "program": "dft", "energy_above_hull_meV_per_atom": 0, "magnetic_order": "none"}, "notes_on_the_results": {"notes": ["The conductivity would be 42% higher without four-phonon scattering, and unchanged in the relaxation-time approximation.", "Our own correction for the longest sound waves, which phono3py's mesh samples poorly, gives 10% of the conductivity.", "A separate calculation of its harmonic spectrum, by frozen waves, found no imaginary mode at its own wavevectors.", "The remaining notes are on the crystal's structure and ground state.", "In r²SCAN, a gap as narrow as this crystal's is often half the real one, or less."]}, "run_times": {"this_property": ["Drawing of randomly displaced supercells: 2 s on 4 vCPUs (AMD EPYC).", "r²SCAN single point, 90 runs: from 22 s (48 atoms, 3×3×3 k-mesh) to 98 s (80 atoms, 36 k-points) on 16 vCPUs (AMD EPYC), summing to 62 min.", "phono3py and FourPhonon, phonon Boltzmann transport with three-phonon scattering and randomly sampled four-phonon processes, after a fit of force constants to given forces (16 atoms, 567 three-phonon q-points): 3.8 min on 16 vCPUs (AMD EPYC).", "Together these used 18 vCPU-hours."]}}